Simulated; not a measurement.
{"formula": "Sr4GeSb", "space_group": "C2/c", "property": "Bader charges", "method": {"name": "r²SCAN, with Bader's analysis of the density", "program": "our DFT code", "known_error": "In our tests on over 100 crystals, our DFT code's and VASP's mean charges of an element differed by 0.01 e in the median, and by about 0.3 e at most, in perchlorates, where our DFT code's match a calculation with all the electrons."}, "notes": ["Sites are numbered by element in the order of the structure's list, and are given only where an element's atoms differ by 0.05 e or more.", "A Bader charge is not an oxidation state: in a salt it's usually smaller, and in an alloy it also counts how the atoms share the space.", "Our own script averages the atoms' charges, and gives any maximum of the density on a bond between two like atoms of a non-metal or metalloid to those atoms.", "The values leave out spin–orbit coupling."], "caution": "Some of these results are doubtful; see the notes after them.", "structure": {"cell": {"a": 10.237, "b": 14.603, "c": 7.328, "beta": 123.26}, "sites": [["Sr", "8f", 0.1182, 0.1763, 0.0967], ["Sr", "8f", 0.2065, 0.4398, 0.2771], ["Ge", "4e", 0, 0.9985, 0.25], ["Sb", "4e", 0, 0.6356, 0.25]], "relaxed_in": "r²SCAN", "starting_structure": "a calculated one from the Alexandria database"}, "values": {"mean_charges_e": null}, "ground_state": {"method": "r²SCAN", "program": "our DFT code", "energy_above_hull_meV_per_atom": 88, "magnetic_order": "ferromagnetic", "kind_of_order_is_decided_in_this_method": false}, "notes_on_the_results": {"notes": ["A run for this analysis departs from the ground state's: a moment differs by 0.30 μB. So one of the two isn't converged, or they are in different states. For that reason its figures, which follow, don't count as the crystal's values.", "Bader charges, in e, as each element's mean: Sr +1.09, Ge −2.13 and Sb −2.22.", "Where an element's atoms differ, their charges by site are: Sr1 +0.97 and Sr2 +1.20.", "The atoms' regions have mean volumes, in Å³, of: Sr 29.8, Ge 46.6 and Sb 63.1.", "The remaining notes are on the crystal's structure and ground state.", "The magnetic order is undecided, since no order with opposed spins was tried. DFT often gives a metal weak moments that the real one lacks, so this one's may not be real.", "Spin–orbit coupling takes the ground state's density of states at the Fermi level from 0.24 to 0.19 per eV per atom."]}, "run_times": {"this_property": ["Our DFT code, r²SCAN single point with Bader charges, 2 runs (12 atoms, 245 k-points, spin-polarised): 85 s to 3.8 min each on 16 vCPUs."]}}